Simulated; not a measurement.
{"formula": "LiMgPO4", "space_group": "Pnma", "property": "relaxed structure and ground state", "method": {"name": "B3LYP", "program": "dft", "in_general": "The crystal is relaxed with density functional theory in a plane-wave PAW code, using B3LYP, a hybrid functional that was fitted to molecules, with a fifth of exact exchange, with spin. DFT starts from a learned potential's guess (PET-MAD or PET-OMat) where that lies near the starting structure, and from the starting structure too where the guess goes far. A few collinear magnetic orders are tried wherever a moment survives, and the relaxation keeps the starting symmetry unless such an order lowers it. All this is at 0 K, for perfectly ordered crystals, without zero-point energy, spin–orbit coupling, a Hubbard U or long-range dispersion forces. Here r²SCAN relaxes each crystal first and searches its magnetic orders. B3LYP then relaxes it again on a coarser k-mesh, and its energy is corrected to the usual mesh by the change that r²SCAN shows between the two. In HSE06, where we tested it, that leaves an error of about 2 meV per atom in an insulator, and up to 20 in a metal. Where both functionals give a crystal no moments and a gap of over 0.15 eV, and r²SCAN shows that the coarser mesh displaces its structure, that is corrected in the same way."}, "structure": {"cell": {"a": 10.208, "b": 5.937, "c": 4.711}, "sites": [["Li", "4a", 0, 0, 0], ["Mg", "4c", 0.2215, 0.25, 0.4822], ["P", "4c", 0.4047, 0.25, 0.9177], ["O", "4c", 0.0459, 0.25, 0.698], ["O", "4c", 0.3981, 0.25, 0.2411], ["O", "8d", 0.1659, 0.5446, 0.2813]], "relaxed_in": "B3LYP", "starting_structure": "a measured one from the Crystallography Open Database", "before_relaxation": {"space_group": "Pnma", "cell": {"a": 10.147, "b": 5.909, "c": 4.692}, "sites": [["Li", "4a", 0, 0, 0], ["Mg", "4c", 0.2217, 0.25, 0.482], ["P", "4c", 0.4048, 0.25, 0.9169], ["O", "4c", 0.0463, 0.25, 0.6986], ["O", "4c", 0.3983, 0.25, 0.241], ["O", "8d", 0.1664, 0.5442, 0.2804]]}}, "values": {"volume_Å3_per_atom": 10.2, "density_g_per_cm3": 2.94, "formation_energy_eV_per_atom": -2.773, "band_gap_eV": 7.82, "least_direct_gap_eV": 7.82, "magnetic_order": "none"}, "measured": ["Measured at an unlisted temperature: a = 10.147 Å, b = 5.909 Å and c = 4.692 Å (Journal of Crystallographic and Spectroscopic Research 12, 99, 1982; COD 1530053). The relaxed volume is 1.5% larger. In the measured cell, the relaxed fractional coordinates put every atom within 0.01 Å of its measured place."], "notes_on_the_results": {"notes": ["Relaxed LiMgPO₄: space group Pnma, 28 atoms in the primitive cell, 10.20 Å³ per atom, 2.94 g/cm³", "Neighbours: Li has 6 O (2 at 2.11, 2 at 2.17 and 2 at 2.18 Å) [LiO₆ octahedron, angles 71 to 109°]. Mg has 6 O at 2.06 to 2.19 Å [MgO₆ octahedron, angles 68 to 115°]. P has 4 O (1 at 1.52, 1 at 1.54 and 2 at 1.56 Å). O1 has 1 P at 1.54 Å, 1 Mg at 2.06 Å and 2 Li at 2.11 Å. O2 has 1 P at 1.52 Å, 1 Mg at 2.13 Å and 2 Li at 2.18 Å. O3 has 1 P at 1.56 Å, 2 Mg at 2.07 and 2.19 Å and 1 Li at 2.17 Å. The shortest Li–Li distance is 2.97 Å, Li–Mg 3.21 Å and Mg–Mg 3.83 Å.", "Formation energy: −2.773 eV per atom, from bcc Li (space group Im-3m), hcp Mg (space group P6_3/mmc), black P (space group Cmce; measured enthalpies start from red P or else from white P, which lies higher) and O₂ molecules.", "Magnetism: no moments.", "r²SCAN had relaxed the crystal to 9.96 Å³ per atom.", "Band gap (B3LYP): 7.82 eV, direct, at Γ. On this structure r²SCAN's gap is 6.33 eV, and direct."]}, "run_times": {"this_calculation": ["The learned potential PET-MAD, first guess at the structure, which DFT may not use (28 atoms): 13 s on 4 vCPUs (AMD EPYC).", "r²SCAN single point, 2 runs (28 atoms): 4 s (18 k-points) and 53 s (36 k-points, spin-polarised) on 4 vCPUs.", "r²SCAN single point, 2 runs (28 atoms): 8 s (140 k-points) and 9 s (144 k-points) on 16 vCPUs (AMD EPYC).", "r²SCAN relaxation (28 atoms, 36 k-points, 5 steps): 7 s on 16 vCPUs (AMD EPYC).", "B3LYP relaxation (28 atoms, 18 k-points, 6 steps): 52 s on 16 vCPUs (AMD EPYC).", "r²SCAN single point with band energies (28 atoms, 36 k-points, bands at 72 k-points): 16 s on 16 vCPUs (AMD EPYC).", "r²SCAN single point with band energies (28 atoms, 36 k-points, bands at 4 k-points): 27 s on 4 vCPUs (Intel Xeon).", "B3LYP single point (28 atoms, 16 k-points): 14 s on 16 vCPUs (AMD EPYC).", "Together these used 35 vCPU-minutes."]}}